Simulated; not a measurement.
{"formula": "HfFeB4", "space_group": "Cmmm", "property": "Bader charges", "method": {"name": "r²SCAN, with Bader's analysis of the density", "program": "our DFT code", "known_error": "In our tests on over 100 crystals, our DFT code's and VASP's mean charges of an element differed by 0.01 e in the median, and by about 0.3 e at most, in perchlorates, where our DFT code's match a calculation with all the electrons."}, "notes": ["Sites are numbered by element in the order of the structure's list, and are given only where an element's atoms differ by 0.05 e or more.", "A Bader charge is not an oxidation state: in a salt it's usually smaller, and in an alloy it also counts how the atoms share the space.", "Our own script averages the atoms' charges, and gives any maximum of the density on a bond between two like atoms of a non-metal or metalloid to those atoms.", "Electrons between the atoms, as in an electride, count as an atom's unless the density has a maximum there.", "The values leave out spin–orbit coupling.", "The remaining notes are on the crystal's structure and ground state.", "r²SCAN puts the magnetic metals Cr, Fe and Co too low in energy beside many of their compounds, so one that has been made can seem unstable, most of all where that element is among its competing phases.", "r²SCAN can give a metal moments that are too large, or that the real one lacks, and can choose the wrong order."], "structure": {"cell": {"a": 7.072, "b": 9.02, "c": 3.241}, "sites": [["Hf", "4i", 0, 0.1984, 0], ["Fe", "4g", 0.3203, 0, 0], ["B", "4h", 0.1217, 0, 0.5], ["B", "4j", 0, 0.4068, 0.5], ["B", "8q", 0.2239, 0.3419, 0.5]], "relaxed_in": "r²SCAN", "starting_structure": "a calculated one, made by putting other elements into a structure from the Materials Project or the Crystallography Open Database and relaxing it with the learned potential PET-OMat"}, "values": {"mean_charges_e": {"Hf": 1.94, "Fe": 0.4, "B": -0.59}, "charges_of_unlike_sites_e": {"B1": -0.65, "B2": -0.62, "B3": -0.54}, "mean_basin_volumes_Å3": {"Hf": 11.2, "Fe": 9.1, "B": 7.9}}, "ground_state": {"method": "r²SCAN", "program": "our DFT code", "energy_above_hull_meV_per_atom": 15, "magnetic_order": "antiferromagnetic"}, "run_times": {"this_property": ["Our DFT code, r²SCAN single point with Bader charges (24 atoms, 432 k-points, spin-polarised): 83 s on 16 vCPUs (AMD EPYC)."]}}